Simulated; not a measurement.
{"property": "capture of carriers at a defect's level", "host": "wurtzite GaN", "formula": "GaN", "space_group": "P6_3mc", "defect": "Mn on a site of Ga next to P on a site of N", "symbol": "Mn_Ga–P_N", "level": "(+1/0)", "series": ["Capture at the levels of Mn_Ga–P_N in wurtzite GaN", "Capture at the (+1/0) level of Mn_Ga in wurtzite GaN, alone and with a neighbouring defect", "Capture at the (+1/0) level of P_N in wurtzite GaN, alone and with a neighbouring defect"], "method": "Every value is calculated by DFT, and not measured, in our plane-wave PAW DFT code. Each is under its method's name: the screened hybrid HSE06; DD-r²SCAN, which is r²SCAN with a share of 1/ε∞ = 0.184 of unscreened exact exchange; the middle-range hybrid HISS; or plain r²SCAN, whose gap is too narrow. The cell has 156 sites, on r²SCAN's lattice, with one mean-value k-point and smooth cutoffs centred on 480 eV (HSE06 and HISS) and 510 eV (DD-r²SCAN and r²SCAN). Each charge's start came from a search of many sites, shapes and spins in r²SCAN and HSE06, on an earlier build. HSE06 relaxed those starts. To find two states that a downhill path joins, one charge's structure is then given the other charge and relaxed. Each method relaxed both states at those spins, and followed each along the line through the minima, with closed shells kept unpolarised. Lower electronic states were searched for at both minima's structures, and not at the other points. The points take a looser SCF tolerance than the default, which moved a test's energy by under 0.2 meV. Where the carrier leaves its orbital on the defect, the difference of the two curves is extended as a straight line. Levels have Kumagai and Oba's correction (Phys. Rev. B 89, 195205), and count from that method's own band edges. The ions beyond the cell are added, as a second vibration that a point charge displaces, to the relaxation energies, Huang–Rhys factors, light, barriers and cross-sections. Cross-sections follow Alkauskas, Yan and Van de Walle (Phys. Rev. B 90, 075202), on each method's anharmonic curves. All take HSE06's electron–phonon coupling with the bands within 26 meV of the edge, uncorrected for the cell's charge, and a point charge's Sommerfeld factor at HSE06's harmonic mean mass. That analysis is by our own code. There is no spin–orbit coupling, dispersion term, vibrational entropy or narrowing of the gap by vibrations.", "lab_check": {"result": "This kind missed most of the marks that were set before it was compared with measurements. Only its levels passed. The figures are HSE06's, mostly for Si, Ge and GaN, and no gate oxide or silicon nitride was checked.", "levels": "Passed in HSE06 and DD-r²SCAN, and missed in the other two. 55 of 57 were found, and missed by 0.13 eV on average (10% of the gap), and by up to 0.67. DD-r²SCAN's missed by 0.13, HISS's by 0.18 and r²SCAN's by 0.28. Differences within a host missed by 0.14 eV, which is 90% of their mean size, though those over 0.2 eV had the right sign in 93% of pairs. The only three in oxides (Ga₂O₃ and ZnO) were all about 0.4 eV too shallow (34 to 71% of their depth). HSE06's gaps of GaN and AlN are 8% too narrow, and the other hybrids' 5 to 16% too wide. Oxides' gaps may be further off.", "relaxation_energies": "Missed. 20 were too large by 0.17 eV on average (53% of the measured mean), as an offset and not a factor, and the other hybrids' were larger still. In GaN about 0.07 eV of that comes from how the measured ones are defined. Changes within a host were good to 28%, and those over 0.1 eV had the right sign in 96% of pairs. Ten phonon energies were 37% too low, largely as they leave out the ions beyond the cell.", "light": "Missed. All 16 energies were too low, by 0.45 eV on average (17%; DD-r²SCAN's missed by 12% and HISS's by 11%) and by up to 1.3 in ZnO, though changes over 0.2 eV within a host all had the right sign. Ten widths in GaN were within 11% on average, but their order was unreliable.", "cross_sections": "Missed badly. 30 of 44 got a value. The 16 that release under three times their relaxation energy were off by a median factor of 10, and by up to 10⁵. The other 14 were off by a median factor of about 6,000, and by up to 10¹⁰ or more, nearly all too low, as were all 7 at attractive centres.", "barriers": "Missed. The cross-sections' own had a value for only 11, which missed by 0.02 eV on average, or as much as their size. Of the 16 classical barriers on the curves, 8 were under 0.1 eV, and the rest were 0.12 to 2.3 eV. So a high barrier or a small cross-section here doesn't show that the real capture is slow."}, "known_error": "A random sample, of 69 levels of 25 defects, was repeated in HSE06 in a cell about twice as large, at one k-point. In gaps over 2 eV the levels moved by 0.3% of the gap on average, the relaxation energies by 1.5% of their mean and the barriers by 5% of theirs. In narrower gaps those were 1.3%, 7% and 27%, the last mostly in a few cases. Cross-sections typically moved under twofold, but at worst by over 10⁵ (in Ge). By the later, fuller set of those repeats, about one in nine distances between the minima, and one in seven Huang–Rhys factors, moved by 10% or more. Searching 26 crossings in all coordinates changed their barriers by about 20% of their mean, and lowered 5 by over 0.1 eV. In a small cell, VASP's HSE06 repeated 172 sums of the two relaxation energies to 0.3% of their mean in the wider gaps, and to 0.5% in the narrower. In one more it ended in another electronic state, and was 55% higher. A barrier that rests on an extended curve is rough. Searching 61 defects again, with three times the random moves, found a lower state at 7 of their 183 stable charges (4%).", "definitions": "Q is the mass-weighted distance along the straight line from the higher charge's minimum (x = 0) to the lower's (x = 1). A charge's relaxation energy is its energy at the other's structure above its own minimum. Its phonon energy is from the cell's curvature along Q about that minimum, and its Huang–Rhys factor counts the phonons in its relaxation. A barrier on the curves is the least classical energy at which the two states meet, with the carrier at its band's edge. Tunnelling or a crossing off the line can make a real activation energy far lower, and a repulsive centre's field adds to it. Marcus's is (released − λ)²/4λ, for the mean relaxation energy λ, where the two are within twofold. A capture is inverted if it releases more than the final charge's relaxation energy. Light's energies are vertical ones, between the level and that band's edge. They're given where they lie in the gap and both charges keep the carrier on the defect, and don't show that it glows. A width is at half height, for a Gaussian. It takes one vibration along the line for all those in the cell, and so is narrower than they would give wherever soft and stiff ones both take part. A cross-section is for direct capture by many phonons alone, into one final structure, and is the coefficient over √(3kT/m), with the density-of-states mass. It leaves out capture through excited or hydrogen-like states, other vibrations, Auger capture and light, so a real one can be far larger. The carrier is taken to be in its band, though many oxides trap holes by themselves. A host's atom between the sites, with an empty site beside it, has sometimes just swung aside by about 1 Å, with its bonds whole. A small v is a vacancy.", "band_gap_eV": {"HSE06": 3.21, "DD-r²SCAN": 3.69, "HISS": 4.06, "r²SCAN": 2.36}, "level_above_valence_band_eV": {"HSE06": 1.08, "DD-r²SCAN": 1.24, "HISS": 1.12, "r²SCAN": 0.99}, "distance_between_the_minima_u½Å": {"HSE06": 1.57, "DD-r²SCAN": 1.54, "HISS": 1.54, "r²SCAN": 1.5}, "longest_move_of_an_atom_Å": {"HSE06": 0.17, "DD-r²SCAN": 0.16, "HISS": 0.17, "r²SCAN": 0.16}, "part_of_each_relaxation_energy_from_ions_beyond_the_cell_eV": 0.14, "states": [{"charge": 1, "net_spin_μB": 3, "structure_in_HSE06": "One Mn lies 0.47 Å from a 4-fold site of Ga, with 3 N at 1.88 to 1.89 Å and 1 P at 2.21 Å. One P lies on a 4-fold site of N, with 1 Mn at 2.21 Å and 3 Ga at 2.25 to 2.26 Å. Those two atoms are 2.21 Å apart.", "relaxation_energy_eV": {"HSE06": 0.58, "DD-r²SCAN": 0.57, "HISS": 0.6, "r²SCAN": 0.53}, "phonon_energy_meV": {"HSE06": 41, "DD-r²SCAN": 41, "HISS": 43, "r²SCAN": 40}, "Huang_Rhys_factor": {"HSE06": 12.0, "DD-r²SCAN": 12.0, "HISS": 12.0, "r²SCAN": 11.0}}, {"charge": 0, "net_spin_μB": 4, "structure_in_HSE06": "One Mn lies 0.50 Å from a 4-fold site of Ga, with 3 N at 1.99 Å and 1 P at 2.24 Å. One P lies on a 4-fold site of N, with 1 Mn at 2.24 Å and 3 Ga at 2.24 Å. Those two atoms are 2.24 Å apart.", "relaxation_energy_eV": {"HSE06": 0.67, "DD-r²SCAN": 0.68, "HISS": 0.72, "r²SCAN": 0.6}, "phonon_energy_meV": {"HSE06": 42, "DD-r²SCAN": 43, "HISS": 45, "r²SCAN": 41}, "Huang_Rhys_factor": {"HSE06": 14.0, "DD-r²SCAN": 14.0, "HISS": 15.0, "r²SCAN": 13.0}}], "electron_capture": {"reaction": "Mn_Ga–P_N(+1) + e⁻ → Mn_Ga–P_N(0)", "centre": "attractive", "energy_released_eV": {"HSE06": 2.13, "DD-r²SCAN": 2.45, "HISS": 2.94, "r²SCAN": 1.37}, "barrier_rests_on_an_extended_curve_in": "HSE06, DD-r²SCAN, HISS and r²SCAN", "Marcus's_barrier_eV": {"HSE06": 0.9, "DD-r²SCAN": 1.34, "HISS": 1.96, "r²SCAN": 0.29}, "emitted_light_eV": {"HSE06": 1.46, "DD-r²SCAN": 1.77, "HISS": 2.22, "r²SCAN": 0.78}, "its_width_at_0_K_eV": {"HSE06": 0.45, "DD-r²SCAN": 0.46, "HISS": 0.48, "r²SCAN": 0.42}, "absorbed_light_that_frees_the_carrier_eV": {"HSE06": 2.71, "DD-r²SCAN": 3.02, "HISS": 3.55, "r²SCAN": 1.91}, "doubts_on_the_cross_section": "In HSE06 the capture releases over three times its relaxation energy, where one vibration gives far too little, and other routes usually take over. An attractive centre often captures much faster through its hydrogen-like states.", "direct_multiphonon_cross_section_at_300_K_cm²": {"HSE06": 2.4e-21, "DD-r²SCAN": 1e-23, "HISS": "under 1e-24", "r²SCAN": 4.4e-17}, "in_HSE06": {"coupling_eV_per_u½Å": 0.02, "coupling_taken_at": "Mn_Ga–P_N(0)", "Sommerfeld_factor_at_300_K": 7.4, "coefficient_at_300_K_cm³_per_s": 6.3e-14, "cross_section_cm²": {"150 K": 7.4e-22, "450 K": 1.3e-20}, "its_activation_energy_near_300_K_eV": 0.09}}, "hole_capture": {"reaction": "Mn_Ga–P_N(0) + h⁺ → Mn_Ga–P_N(+1)", "centre": "neutral", "energy_released_eV": {"HSE06": 1.08, "DD-r²SCAN": 1.24, "HISS": 1.12, "r²SCAN": 0.99}, "barrier_rests_on_an_extended_curve_in": "HSE06, DD-r²SCAN, HISS and r²SCAN", "Marcus's_barrier_eV": {"HSE06": 0.08, "DD-r²SCAN": 0.15, "HISS": 0.08, "r²SCAN": 0.08}, "emitted_light_eV": {"HSE06": 0.5, "DD-r²SCAN": 0.67, "HISS": 0.51, "r²SCAN": 0.46}, "its_width_at_0_K_eV": {"HSE06": 0.38, "DD-r²SCAN": 0.38, "HISS": 0.39}, "absorbed_light_that_frees_the_carrier_eV": {"HSE06": 1.76, "DD-r²SCAN": 1.92, "HISS": 1.84, "r²SCAN": 1.59}, "direct_multiphonon_cross_section_at_300_K_cm²": {"HSE06": 4.1e-15, "DD-r²SCAN": 5e-16, "HISS": 3.9e-15, "r²SCAN": 5.6e-15}, "its_range_among_the_hybrids_in_decades": 0.9, "in_HSE06": {"coupling_eV_per_u½Å": 0.083, "coupling_taken_at": "Mn_Ga–P_N(+1)", "Sommerfeld_factor_at_300_K": 1.0, "coefficient_at_300_K_cm³_per_s": 4.1e-08, "cross_section_cm²": {"150 K": 3.6e-15, "450 K": 5.5e-15}, "its_activation_energy_near_300_K_eV": 0.01}}, "agreement_between_methods": {"the_level_lies": {"in the gap's lower half": "HSE06, DD-r²SCAN, HISS and r²SCAN"}, "the_lower_barrier_on_the_curves_is": {"the hole's": "HSE06, DD-r²SCAN, HISS and r²SCAN"}, "the_electron's_capture_is": {"inverted": "HSE06, DD-r²SCAN, HISS and r²SCAN"}, "the_hole's_capture_is": {"inverted": "HSE06, DD-r²SCAN, HISS and r²SCAN"}, "range_of_λ_among_the_hybrids_as_percent_of_its_mean": 6}, "atoms_in_HSE06": {"orbital_that_takes_the_carrier": "By Löwdin's projections at x = 0.5 and one k-point, which can make like atoms differ, it has 40% on Mn1 (mostly d), 23% on N3 (mostly p), 10% on N1 (mostly p) and 8% on N2 (mostly p), and 3% on the half of the atoms that is furthest from the defect.", "bonds_and_near_distances_that_change_most_Å_from_+1_to_0": ["N1–Mn1 1.883 → 1.988", "N2–Mn1 1.884 → 1.988", "N3–Mn1 1.886 → 1.987", "Ga4–N1 1.994 → 1.918", "N3–Ga6 1.989 → 1.918", "N2–Ga5 1.987 → 1.917"], "columns": "atom | place at x = 0, in Å from the defect's middle | move to x = 1, in Å | moments at x = 0 and 1, in μB | Bader charges likewise", "nearest_atoms": ["Mn1 | 0.02 0.01 -1.10 | -0.05 -0.04 -0.04 | 3.00 3.74 | 1.45 1.36", "P1 | -0.02 -0.01 1.10 | -0.01 -0.01 -0.01 | -0.11 -0.11 | -0.90 -0.97", "N1 | 1.58 -1.02 -1.33 | 0.11 0.01 -0.01 | 0.02 0.05 | -1.61 -1.68", "N2 | -0.08 1.88 -1.33 | 0.05 0.07 -0.01 | 0.03 0.05 | -1.62 -1.68", "N3 | -1.59 -0.93 -1.32 | -0.15 -0.07 -0.02 | -0.05 0.05 | -1.53 -1.68", "Ga1 | -0.04 2.05 2.00 | 0.01 -0.02 -0.01 | 0.00 0.00 | 1.53 1.52", "Ga2 | 1.76 -1.06 2.00 | -0.01 0.02 -0.01 | 0.00 0.00 | 1.53 1.52", "Ga3 | -1.82 -1.05 1.99 | 0.00 0.00 -0.01 | 0.00 0.00 | 1.54 1.52", "Ga4 | 3.17 -0.03 -0.63 | 0.01 0.00 -0.01 | 0.01 0.02 | 1.69 1.70", "Ga5 | 1.56 2.75 -0.63 | 0.01 0.01 -0.01 | 0.01 0.02 | 1.69 1.70", "Ga6 | -3.21 0.00 -0.64 | -0.02 -0.03 -0.01 | 0.01 0.02 | 1.69 1.70"]}, "curves_in_HSE06": {"columns": "x | Q in u½Å | the cell's energy in eV above its own minimum, of Mn_Ga–P_N(+1) | of Mn_Ga–P_N(0). Brackets mark a point that the curve leaves out, as one charge's electrons are changing their state there or before it, and a dash one that wasn't obtained.", "points": ["-2.12 | -3.33 | 2.611 | –", "-1.58 | -2.49 | 1.412 | –", "-1.06 | -1.68 | 0.615 | (2.174)", "-0.54 | -0.85 | 0.153 | 1.250", "0.00 | 0.00 | 0.000 | 0.529", "0.25 | 0.39 | 0.030 | 0.296", "0.50 | 0.79 | 0.117 | 0.131", "0.75 | 1.18 | 0.255 | 0.033", "1.00 | 1.57 | 0.437 | 0.000", "1.52 | 2.39 | (0.891) | 0.136", "2.09 | 3.29 | – | 0.593", "2.69 | 4.23 | – | 1.391", "3.32 | 5.23 | – | 2.590"]}, "host_crystal": {"primitive_cell_Å": ["3.1839 0.0000 0.0000", "-1.5920 2.7574 0.0000", "0.0000 0.0000 5.1846"], "supercell_matrix": [[3, -1, 1], [-2, -3, 2], [1, -2, -2]], "nearest_image_Å": 12.6, "means_over_directions_in_r²SCAN": {"optical_permittivity": 5.43, "static_permittivity": 9.95, "mean_longitudinal_optical_phonon_meV": 91}, "masses_of_one_band_and_valley_in_HSE06": {"electron": {"density_of_states": 0.2, "harmonic_mean": 0.2}, "hole": {"density_of_states": 1.4, "harmonic_mean": 0.51}}}, "run_times": ["HSE06 relaxation and search for lower electronic states in our DFT code, 3 runs (156 atoms): 29 to 52 s each on one H100.", "HSE06 in our DFT code: both charges' relaxations, the points of both curves, and the searches for lower electronic states (156 atoms): 244 s on one H100.", "HSE06 relaxation of the perfect supercell, and band edges in the primitive cell, in our DFT code (156 atoms): 19 s on one H200.", "HSE06 electron–phonon couplings with the band edges in our DFT code (156 atoms): 162 s on one H100.", "DD-r²SCAN in our DFT code: both charges' relaxations, the points of both curves, and the searches for lower electronic states (156 atoms): 297 s on one H100.", "DD-r²SCAN relaxation of the perfect supercell, and band edges in the primitive cell, in our DFT code (156 atoms): 17 s on one H200.", "HISS in our DFT code: both charges' relaxations, the points of both curves, and the searches for lower electronic states (156 atoms): 287 s on one H100.", "HISS relaxation of the perfect supercell, and band edges in the primitive cell, in our DFT code (156 atoms): 28 s on one H200.", "r²SCAN in our DFT code: both charges' relaxations, the points of both curves, and the searches for lower electronic states (156 atoms): 1,151 s on 32 vCPUs (AMD EPYC 9755).", "r²SCAN relaxation of the perfect supercell, and band edges in the primitive cell, in our DFT code (156 atoms): 12 s on one H200."]}